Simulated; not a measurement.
{"formula": "Y3Al5O12", "space_group": "Ia-3d", "property": "the gap and the moments in a hybrid functional", "method": {"name": "a hybrid functional, starting from the crystal as relaxed in r²SCAN", "program": "dft", "settings": {"hybrid": "PBE0"}, "run_in": "PBE0", "as_run": ["The DFT code calculated the crystal as relaxed in r²SCAN, with no atom moved, in PBE0, which has 25% exact exchange at every range, with the rest of exchange and correlation from PBE."], "in_general": "Bands and any moments are made self-consistent in the hybrid from the ground state's magnetic order, with atoms held and without spin–orbit coupling. The less a crystal screens, the more exact exchange it needs. In our tests against 125 nonmagnetic solids' measured gaps, HSE06 was mostly nearer where PBE0 gave under 5 eV, which averaged 0.5 too wide. PBE0 was nearer above. Beyond 6.5 eV both fell short. The DFT code gives the levels and the moments, and our own scripts find the band edges among them."}, "notes": ["The DFT code calculated the crystal as relaxed in r²SCAN, with no atom moved, in PBE0, which has 25% exact exchange at every range, with the rest of exchange and correlation from PBE."], "values": {"band_gap_by_PBE0_in_eV": 7.01}, "structure": {"cell": {"a": 12.01}, "sites": [["Y", "24c", 0.125, 0, 0.25], ["Al", "16a", 0, 0, 0], ["Al", "24d", 0.375, 0, 0.25], ["O", "96h", 0.0307, 0.0504, 0.6489]], "relaxed_in": "r²SCAN", "starting_structure": "a measured one from the Crystallography Open Database"}, "notes_on_the_results": {"notes": ["Band gap (PBE0): 7.01 eV, direct, at Γ. r²SCAN's own gap is 5.10 eV, and direct."]}, "run_times": {"this_calculation": ["PBE0 single point with band energies (80 atoms, 2×2×2 k-mesh, bands at 1 k-point): 35 s on 32 vCPUs (AMD EPYC)."]}}